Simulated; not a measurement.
{"property": "formation energy and charge levels of a defect in a 2D semiconductor or insulator", "host": "monolayer InSe (GaSe type)", "formula": "InSe", "defect": "As on a site of In", "symbol": "As_In", "series": ["Atoms on a site of In, in monolayer InSe, with what is put in changing", "Monolayers with As on the site of a cation, with the host changing"], "method": "Plane-wave PAW DFT in our DFT code, on a free-standing monolayer that repeats only in its plane, with no symmetry and no vibrations. r²SCAN+rVV10 made 82 rough relaxations in a cell of 36 sites at one k-point, from different sites, remade bonds, random moves and net spins, and from the lowest neutral shapes among 120 relaxations in the learned potential PET-MAD and in another. r²SCAN+rVV10 relaxed the lowest few at each charge in the main cell of 144 sites at Γ, and HSE06, which has no dispersion here, relaxed the lowest few of those, and each charge's shape at the next. r²SCAN+rVV10 also tried HSE06's lowest. rev-vdW-DF2 relaxed only r²SCAN+rVV10's lowest, or failing that HSE06's. Each of these three functionals has its own lattice, which is held. Forces were brought under 0.025 eV/Å. The charges from −2 to +2 were tried. The screened hybrid is a single point on HSE06's structure. It is r²SCAN with a share of exact exchange that follows the sheet's calculated screening, from 14% at short range to 100% at long range. Spin–orbit coupling is only in the values that name it, which are single points with any moment along the normal. Each listed charge's lowest state in the main cell was tested by our DFT code's search for lower electronic states. A charged cell is corrected to a lone defect by our own form of the dielectric-slab correction (after Komsa and others, Phys. Rev. X 4, 031044), with r²SCAN+rVV10's static polarisabilities and the far atoms' potentials.", "lab_check_and_known_error": "This kind missed its lab check for levels, sites and ionisation energies, and passed it for the type of doping. The levels were measured by tunnelling in Mo and W dichalcogenides on substrates, while these sheets are free, and are themselves uncertain by 0.1 to 0.35 eV. With spin–orbit shifts added, HSE06's one-electron levels missed 21 measured depths by 0.30 eV on average (14% of the gap, against a mark of 10%), mostly by being shallower, and ordered 87% of clearly different pairs rightly. Its charge transition levels missed 12 by 0.29 eV (15%), the screened hybrid's by 0.27 (14%), and both ordered only 55% rightly. HSE06 had the measured type of doping in 24 of 26 cases, and the site, shape or spin in 10 of 14, some of them measured on thicker crystals, and two hosts' ionisation energies missed by 3% on average. Before doubtful measurements were set aside those were 25 of 29, 10 of 15 and, for three hosts, 6%. No formation energy was checked against a measurement. In r²SCAN+rVV10, and mostly in Mo and W dichalcogenides, a cell about twice as large moved formation energies and levels by 0.02 eV on average (under 1% of the mean energy or gap), though a shallow carrier's can move by 0.2. In that functional VASP repeated 49 formation energies to 0.02 eV on average (0.7% of their mean size), and 99 levels to under 0.01 eV (0.3% of the gap). In 59 cases from across this kind, a search with three times the starts found an HSE06 state that was over 0.1 eV lower (4% of a typical gap) at 10 of 195 charges, by up to 0.85 eV, though at none in a Mo or W dichalcogenide.", "definitions": "A defect counts as named while its guests stay near their sites and no other atom leaves its own by most of a bond. Other defects of the same atoms, such as swaps, weren't searched in full. Charge transition levels are thermodynamic, between the lowest shapes and spins found at each charge, and include the weakly screened energy of charging a sheet in vacuum. Of the band gaps, only the screened hybrid's and G₀W₀'s have that energy too, so a level just beyond another method's edge (a negative depth) can be inside a free sheet's gap. The screened hybrid's depths can be a few tenths of an eV too large, as its gap is mostly wider than G₀W₀'s and lacks spin–orbit coupling. A substrate or a dielectric would narrow the gap, and make donors and acceptors shallower. A carrier spreads over the cell if its mean weight on the outer half of the atoms is over 60% of that on all. A charge that is only such a carrier isn't counted, and a method that doesn't hold a charge has no value for its levels. A defect that is positive at mid-gap acts as a donor, and one that is negative as an acceptor, while a neutral one may still be a deep trap. There two charges are given where a level lies within 0.1 eV, and a neutral defect's spread carrier counts as given up. The screening length is 2π times the in-plane polarisability. One-electron levels are Kohn–Sham eigenvalues above that method's valence band, aligned by the far atoms with no charge correction. They're among the ten bands on either side of the last filled one, less those that spread over the cell. Without spin or spin–orbit coupling each holds two electrons. HSE06's solid reservoirs have r²SCAN+rVV10's cells, which are scaled to its own minimum unless they hold layers, chains or molecules. In a limit that is rich in one of the host's elements, the monolayer sets the other's, and no further compound is considered. A method in which the monolayer is unstable against its elements has no such limits. Heights count from the bent sheet, and nearest atoms are in Å from the defect's middle, with z along the normal. Moments are Hirshfeld's. A small v is a vacancy.", "notes": ["As_In(0) ended with another shape in rev-vdW-DF2 than it started with.", "In the screened hybrid the charge -2 is stable over less than 0.15 eV, which is within the method's error."], "host_values": {"lattice_constants_Å": {"HSE06": [4.039], "r²SCAN+rVV10": [4.007], "rev-vdW-DF2": [4.049]}, "bonds_in_HSE06_Å": {"In–Se": [2.65], "In–In": [2.8]}, "band_gap_eV": {"HSE06": 2.27, "screened hybrid": 3.18, "r²SCAN+rVV10": 2.07, "rev-vdW-DF2": 1.46, "r²SCAN+rVV10 with spin–orbit coupling": 2.05, "G₀W₀ from r²SCAN, on HSE06's structure": 3.02}, "valence_band_from_the_vacuum_eV": {"HSE06": -6.43, "screened hybrid": -6.95, "r²SCAN+rVV10": -6.27, "rev-vdW-DF2": -6.16, "r²SCAN+rVV10 with spin–orbit coupling": -6.24}, "static_screening_length_in_r²SCAN+rVV10_Å": 40.1, "carriers_trapped_by_the_perfect_sheet": {"about": "In the same cells and methods, the sheet with no defect was searched for a pair of holes or of electrons that traps itself, from joined atoms and broken bonds, and in HSE06 for a single carrier, from a few distortions. A positive depth means that they are lower trapped than in the band, and a negative one that the state is metastable. No barrier to trapping was calculated, and none of this was checked against a measurement.", "states": [{"carriers": "a hole", "structure_in_HSE06": "No bond is made or broken. The largest moment is 0.09 μB, on Se.", "transition": "(+1/0)", "above_the_valence_band_eV": {"HSE06": -0.24, "screened hybrid": 0.2}}, {"carriers": "two holes", "structure_in_HSE06": "One In lies 1.09 Å outwards from a site of In, with 3 Se at 2.52 Å. One In lies 1.09 Å outwards from a site of In, with 3 Se at 2.52 Å. Those two sites are 2.80 Å apart, one above the other.", "transition": "(+2/0)", "above_the_valence_band_eV": {"HSE06": -0.41, "screened hybrid": -0.05, "r²SCAN+rVV10": -0.74}}]}, "formation_energy_eV_per_formula_unit": {"HSE06": -1.29, "r²SCAN+rVV10": -1.2, "rev-vdW-DF2": -0.89}}, "formation_energy_when_neutral_eV": {"from solid As (R-3m) and solid In (I4/mmm)": {"HSE06": 2.26, "r²SCAN+rVV10": 2.35, "rev-vdW-DF2": 1.82}, "on the two limits": "They are lower bounds, since a guest's own compounds with the host's elements may form first, which can raise them by several eV.", "In-rich, with As from solid As (R-3m)": {"HSE06": 2.26, "r²SCAN+rVV10": 2.35, "rev-vdW-DF2": 1.82}, "Se-rich, with As from solid As (R-3m)": {"HSE06": 0.97, "r²SCAN+rVV10": 1.15, "rev-vdW-DF2": 0.93}}, "charge_with_the_Fermi_level_at_mid_gap": {"HSE06": "0", "screened hybrid": "0", "r²SCAN+rVV10": "0", "rev-vdW-DF2": "0"}, "charges_stable_within_the_gap": {"HSE06": [2, 1, 0], "screened hybrid": [2, 1, 0, -1, -2]}, "charge_transition_levels": [{"transition": "(+2/+1)", "from_the_vacuum_eV": {"HSE06": -6.24, "screened hybrid": -6.38, "r²SCAN+rVV10": -6.36, "rev-vdW-DF2": -6.46, "r²SCAN+rVV10 with spin–orbit coupling": -6.35}, "above_the_valence_band_eV": {"HSE06": 0.19, "screened hybrid": 0.57, "r²SCAN+rVV10": -0.09, "rev-vdW-DF2": -0.3, "r²SCAN+rVV10 with spin–orbit coupling": -0.11}, "below_the_conduction_band_eV": {"HSE06": 2.08, "screened hybrid": 2.61, "r²SCAN+rVV10": 2.16, "rev-vdW-DF2": 1.76, "r²SCAN+rVV10 with spin–orbit coupling": 2.16}}, {"transition": "(+1/0)", "from_the_vacuum_eV": {"HSE06": -5.74, "screened hybrid": -5.81, "r²SCAN+rVV10": -5.73, "rev-vdW-DF2": -5.83, "r²SCAN+rVV10 with spin–orbit coupling": -5.72}, "above_the_valence_band_eV": {"HSE06": 0.7, "screened hybrid": 1.14, "r²SCAN+rVV10": 0.54, "rev-vdW-DF2": 0.33, "r²SCAN+rVV10 with spin–orbit coupling": 0.52}, "below_the_conduction_band_eV": {"HSE06": 1.57, "screened hybrid": 2.04, "r²SCAN+rVV10": 1.53, "rev-vdW-DF2": 1.14, "r²SCAN+rVV10 with spin–orbit coupling": 1.53}}, {"transition": "(0/-1)", "from_the_vacuum_eV": {"HSE06": -4.12, "screened hybrid": -4.25, "r²SCAN+rVV10": -4.2, "rev-vdW-DF2": -4.14, "r²SCAN+rVV10 with spin–orbit coupling": -4.2}, "above_the_valence_band_eV": {"HSE06": 2.31, "screened hybrid": 2.7, "r²SCAN+rVV10": 2.07, "rev-vdW-DF2": 2.02, "r²SCAN+rVV10 with spin–orbit coupling": 2.04}, "below_the_conduction_band_eV": {"HSE06": -0.04, "screened hybrid": 0.48, "r²SCAN+rVV10": 0.0, "rev-vdW-DF2": -0.55, "r²SCAN+rVV10 with spin–orbit coupling": 0.01}}, {"transition": "(-1/-2)", "from_the_vacuum_eV": {"HSE06": -3.75, "screened hybrid": -3.78, "r²SCAN+rVV10": -3.73, "rev-vdW-DF2": -3.81, "r²SCAN+rVV10 with spin–orbit coupling": -3.72}, "above_the_valence_band_eV": {"HSE06": 2.69, "screened hybrid": 3.16, "r²SCAN+rVV10": 2.54, "rev-vdW-DF2": 2.35, "r²SCAN+rVV10 with spin–orbit coupling": 2.52}, "below_the_conduction_band_eV": {"HSE06": -0.42, "screened hybrid": 0.01, "r²SCAN+rVV10": -0.47, "rev-vdW-DF2": -0.89, "r²SCAN+rVV10 with spin–orbit coupling": -0.47}}], "agreement_of_the_methods": "HSE06, r²SCAN+rVV10 and rev-vdW-DF2 agree on the sign of the formation energy from the elements, and span 0.53 eV, or 23% of the largest. HSE06, screened hybrid, r²SCAN+rVV10 and rev-vdW-DF2 agree on its charge at mid-gap. From the vacuum, the 4 functionals' (+2/+1) levels span 0.22 eV, or 10% of HSE06's gap. From the vacuum, the 4 functionals' (+1/0) levels span 0.10 eV, or 4% of HSE06's gap. From the vacuum, the 4 functionals' (0/-1) levels span 0.13 eV, or 6% of HSE06's gap. From the vacuum, the 4 functionals' (-1/-2) levels span 0.08 eV, or 4% of HSE06's gap.", "states": [{"charge": 2, "method": "HSE06", "net_spin_μB": 0, "structure": "One As lies 0.10 Å inwards from a site of In, with 3 Se at 2.40 Å and 1 In at 3.08 Å.", "Bader_charges_e": ["As +0.41"], "one_electron_levels_in_the_gap_eV": {"HSE06": ["1.54: empty, 58% on Se, 28% on In, 14% on As"], "r²SCAN+rVV10 with spin–orbit coupling": ["1.07 (×2): empty", "1.94 (×2): empty", "1.98 (×2): empty"]}, "charge_correction_eV": 2.71, "nearest_atoms": ["As 0.00 0.00 1.16", "Se -1.80 -1.04 2.34", "Se 0.00 2.08 2.35", "Se 1.80 -1.04 2.35", "In -0.01 0.00 -1.92"]}, {"charge": 1, "method": "HSE06", "net_spin_μB": 1, "structure": "One As lies on a site of In, with 3 Se at 2.44 (×2) and 2.63 Å and 1 In at 2.88 Å.", "largest_moments_μB": ["Se 0.29", "In 0.14", "As 0.13", "Se 0.08", "Se 0.08", "Se 0.06", "Se 0.06"], "Bader_charges_e": ["As +0.34"], "one_electron_levels_in_the_gap_eV": {"HSE06": ["0.65: up, filled, 61% on Se, 22% on In, 17% on As", "1.46: down, empty, 60% on Se, 25% on In, 15% on As"], "r²SCAN+rVV10 with spin–orbit coupling": ["0.57: filled", "1.07: empty", "1.95: empty"]}, "charge_correction_eV": 0.68, "nearest_atoms": ["As 0.00 0.00 1.38", "Se -1.95 -1.03 2.42", "Se -0.09 2.21 2.43", "Se 2.00 -1.16 2.64", "In -0.12 0.07 -1.49", "In 4.06 0.03 1.41", "In 2.00 -3.53 1.41", "In 2.06 3.51 1.32", "In -2.01 -3.54 1.32"]}, {"charge": 0, "method": "HSE06", "net_spin_μB": 0, "structure": "One As lies 0.09 Å inwards from a site of In, with 2 Se at 2.43 Å and 1 In at 2.72 Å. From it, that site's other neighbours are 1 Se at 3.30 Å. The sheet bends by 0.3 Å across the cell.", "Bader_charges_e": ["As +0.24"], "one_electron_levels_in_the_gap_eV": {"HSE06": ["0.08: filled, 66% on Se, 34% on In", "0.55: filled, 69% on Se, 16% on In, 15% on As"], "r²SCAN+rVV10 with spin–orbit coupling": ["0.08 (×2): filled", "0.62 (×2): filled"]}, "nearest_atoms": ["As 0.00 0.00 1.32", "Se -0.14 2.19 2.36", "Se -1.97 -0.97 2.36", "In -0.26 0.15 -1.39", "Se 2.34 -1.35 3.21", "In 2.09 -3.40 1.70", "In 3.99 -0.11 1.70", "In -1.98 -3.50 1.34", "In 2.04 3.46 1.34"], "next_states_found": [{"higher_by_eV": {"HSE06": 0.04}, "net_spin_μB": 0, "structure": "One As lies 0.64 Å inwards and 1.33 Å sideways from a site of In, with 2 Se at 2.41 Å and 1 In at 2.65 Å. From it, that site's other neighbours are 1 Se at 4.01 Å."}]}, {"charge": -1, "method": "HSE06", "net_spin_μB": 1, "structure": "One As lies 0.26 Å inwards and 0.44 Å sideways from a site of In, with 1 Se at 2.42 Å and 1 In at 2.65 Å. From it, that site's other neighbours are 2 Se at 3.04 and 3.31 Å. The sheet bends by 0.2 Å across the cell.", "largest_moments_μB": ["As 0.50", "Se 0.25"], "Bader_charges_e": ["As +0.01"], "one_electron_levels_in_the_gap_eV": {"HSE06": ["0.03: up, filled, 65% on Se, 34% on In", "0.12 (×2): up, filled, 66% on Se, 34% on In", "0.66: up, filled, 69% on Se, 16% on In, 15% on As", "1.10: up, filled, 45% on Se, 41% on As, 14% on In", "0.05: down, filled, 65% on Se, 34% on In", "0.13 (×2): down, filled, 66% on Se, 34% on In", "0.75: down, filled, 66% on Se, 17% on As, 17% on In"], "r²SCAN+rVV10 with spin–orbit coupling": ["0.04 (×2): filled", "0.12 (×4): filled", "0.76: filled", "0.81: filled", "1.16: filled", "2.03: empty"]}, "charge_correction_eV": 0.68, "nearest_atoms": ["As 0.00 0.00 1.19", "Se 1.56 -1.44 2.35", "Se -2.27 -1.43 2.64", "In -0.21 -0.46 -1.41", "Se -0.37 2.53 3.29", "In 1.51 3.19 1.68", "In 3.69 -0.24 1.31", "In -4.29 -0.29 1.50", "In -2.36 -3.69 1.40", "In -2.25 3.24 1.72", "In 1.63 -3.83 1.20"], "next_states_found": [{"higher_by_eV": {"HSE06": 0.06}, "net_spin_μB": 1, "structure": "One As lies 0.53 Å inwards and 1.13 Å sideways from a site of In, with 1 Se at 2.42 Å and 1 In at 2.63 Å. From it, that site's other neighbours are 2 Se at 2.90 and 3.88 Å. The sheet bends by 0.1 Å across the cell."}]}, {"charge": -2, "method": "HSE06", "net_spin_μB": 0, "structure": "One As lies 0.34 Å inwards and 0.62 Å sideways from a site of In, with 1 Se at 2.43 Å and 2 In at 2.60 and 2.87 Å. From it, that site's other neighbours are 2 Se at 3.43 and 3.74 Å. The sheet bends by 0.2 Å across the cell.", "Bader_charges_e": ["As -0.27"], "one_electron_levels_in_the_gap_eV": {"HSE06": ["0.05 (×2): filled, 65% on Se, 34% on In", "0.08: filled, 65% on Se, 33% on In", "0.19 (×2): filled, 66% on Se, 31% on In", "0.32: filled, 78% on Se, 20% on In", "0.83: filled, 71% on Se, 16% on In, 13% on As", "1.12: filled, 40% on Se, 38% on As, 22% on In"], "r²SCAN+rVV10 with spin–orbit coupling": ["0.06 (×4): filled", "0.12 (×2): filled", "0.18 (×2): filled", "0.23 (×2): filled", "0.44 (×2): filled", "0.94 (×2): filled", "1.22 (×2): filled"]}, "charge_correction_eV": 2.73, "nearest_atoms": ["As 0.00 0.00 1.09", "Se 1.44 -1.52 2.32", "In -0.18 -0.48 -1.46", "In 1.30 2.52 1.51", "Se -2.61 -1.77 3.10", "Se -0.45 2.50 3.39", "In 3.62 -0.47 1.28", "In -2.32 3.04 1.76", "In -4.32 -0.52 1.69", "In -2.48 -3.81 1.59", "In 1.51 -3.93 1.23"]}], "lowest_neutral_shapes_of_the_search": [{"method": "r²SCAN+rVV10, roughly, in the small cell", "above_the_lowest_eV": 0.0, "net_spin_μB": 0, "structure": "One As lies 0.17 Å inwards and 0.22 Å sideways from a site of In, with 2 Se at 2.44 Å and 1 In at 2.70 Å. From it, that site's other neighbours are 1 Se at 3.23 Å."}, {"method": "r²SCAN+rVV10, roughly, in the small cell", "above_the_lowest_eV": 0.03, "net_spin_μB": 0, "structure": "One As lies 0.11 Å outwards and 0.32 Å sideways from a site of In, with 2 Se at 2.46 and 2.50 Å and 1 In at 2.78 Å. From it, that site's other neighbours are 1 Se at 2.89 Å."}, {"method": "r²SCAN+rVV10, roughly, in the small cell", "above_the_lowest_eV": 0.13, "net_spin_μB": 0, "structure": "One As lies 0.59 Å inwards and 1.30 Å sideways from a site of In, with 2 Se at 2.42 Å and 1 In at 2.63 Å. From it, that site's other neighbours are 1 Se at 3.87 Å."}], "run_times": ["r²SCAN+rVV10 single point in our DFT code (36 atoms): 12 s on 4 vCPUs (AMD EPYC).", "r²SCAN+rVV10 rough relaxations of the search, up to eight in turn, in our DFT code, 17 runs (36 atoms): 89 to 1,102 s each on 4 vCPUs (AMD EPYC, Intel Xeon).", "relaxations with a learned potential, and not DFT (36 atoms): 11 s on one shared H100.", "relaxations with the learned potential PET-MAD, and not DFT (36 atoms): 79 s on 16 vCPUs (AMD EPYC).", "r²SCAN+rVV10 single point in our DFT code, 7 runs (144 atoms): 71 to 225 s each on 16 vCPUs (AMD EPYC, Intel Xeon).", "r²SCAN+rVV10 relaxation in our DFT code, 11 runs (144 atoms): 126 to 550 s each on 16 vCPUs (AMD EPYC, Intel Xeon).", "HSE06 single point in our DFT code (144 atoms): 15 s on one H200.", "HSE06 relaxation in our DFT code, 16 runs (144 atoms): 14 to 28 s each on one H200.", "HSE06 relaxation in our DFT code, 4 runs (144 atoms): 624 to 2,011 s each on 16 vCPUs (AMD EPYC, Intel Xeon).", "HSE06 search for a lower electronic state in our DFT code, 4 runs (144 atoms): 46 to 58 s each on one H200.", "r²SCAN+rVV10 search for a lower electronic state in our DFT code, 7 runs (144 atoms): 243 to 1,123 s each on 16 vCPUs (AMD EPYC, Intel Xeon).", "screened hybrid single point in our DFT code (144 atoms): 53 s on one H200.", "screened hybrid single point with a search for a lower electronic state in our DFT code, 4 runs (144 atoms): 75 to 171 s each on one H200.", "rev-vdW-DF2 single point in our DFT code (144 atoms): 48 s on 16 vCPUs (AMD EPYC).", "rev-vdW-DF2 relaxation with a search for a lower electronic state in our DFT code, 5 runs (144 atoms): 175 to 787 s each on 16 vCPUs (AMD EPYC, Intel Xeon).", "r²SCAN+rVV10 spin–orbit single point in our DFT code (144 atoms): 18 s on one H200.", "r²SCAN+rVV10 spin–orbit single point with a search for a lower electronic state in our DFT code, 4 runs (144 atoms): 15 to 48 s each on one H200.", "HSE06 search for a lower electronic state in our DFT code, 3 runs (144 atoms): 900 to 1,747 s each on 32 vCPUs (AMD EPYC, Intel Xeon).", "screened hybrid single point with a search for a lower electronic state in our DFT code (144 atoms): 2,546 s on 32 vCPUs (AMD EPYC).", "r²SCAN+rVV10 spin–orbit single point with a search for a lower electronic state in our DFT code (144 atoms): 246 s on 32 vCPUs (Intel Xeon)."]}